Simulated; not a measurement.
{"formula": "AuIn5Te8", "space_group": "C2", "property": "lattice thermal conductivity", "of": {"temperature_K": 600}, "method": {"name": "the phonons' Boltzmann equation with three-phonon, four-phonon and isotope scattering, and wave-like tunnelling between branches, on forces from r²SCAN+rVV10", "program": "The DFT code, phono3py 4.13 and FourPhonon 1.3, with our own scripts for the force constants", "known_error": "In our test of r²SCAN near 300 K on 7 crystals with such strongly damped phonons, it was typically a factor of 1.4 from the measured value, and mostly too low."}, "notes": ["The crystal is taken as perfectly ordered, and any mixing of its elements on one kind of site, as in a solid solution, would usually lower the conductivity, and greatly if their masses differ widely.", "The conductivity is a mean over directions, for the perfect lattice as it is at 0 K, whether or not that survives to this temperature.", "The force constants were fitted to the forces in 142 randomly displaced supercells, with Born charges found by perturbation theory with r²SCAN.", "The strongest bonds set the cubic forces' share, which says little of a loosely held atom.", "The carriers' medians are weighted by the heat that each mode carries, and that of the free path needn't be the product of the other two. These medians follow whichever modes still carry the heat, so more scattering can raise them.", "Branches are counted from the lowest at each wavevector.", "The phonons' mesh has 490 wavevectors, and a listed mode's share of the heat is that of all its equivalent wavevectors together. The modes nearest Γ also stand for the longer waves that the mesh misses, so their shares, and those of the lowest frequencies, depend on the mesh. The four-phonon rates are sampled at random, so the lifetime and share of a mode that is scattered mostly that way can be far off.", "Tunnelling between branches is in the conductivity, and is left out of the shares of the heat and of the medians.", "An element's sites are numbered in the order in which the structure lists them.", "Wavevectors q are in the reciprocal axes of the conventional cell.", "The values leave out spin–orbit coupling.", "The remaining notes are on the crystal's structure and ground state.", "The ground state's two gaps alone don't show whether spin–orbit coupling has inverted the bands.", "Without spin–orbit coupling, a narrow gap in r²SCAN+rVV10 of a compound of Sb, Te, Hg or Tl can be too wide as well as too narrow.", "With spin–orbit coupling a gap in r²SCAN+rVV10 is usually too narrow, unless the bands are inverted, so it needn't be nearer the real one than the gap without."], "caution": "Some of these results are doubtful; see the notes after them.", "structure": {"cell": {"a": 8.832, "b": 12.441, "c": 8.834, "beta": 90.15}, "sites": [["Au", "2a", 0, 0, 0], ["In", "2a", 0, 0.485, 0], ["In", "2b", 0, 0.0086, 0.5], ["In", "2b", 0, 0.4952, 0.5], ["In", "4c", 0.2367, 0.2466, 0.2431], ["Te", "4c", 0.0194, 0.6331, 0.2474], ["Te", "4c", 0.034, 0.1334, 0.7575], ["Te", "4c", 0.2396, 0.8619, 0.0261], ["Te", "4c", 0.2453, 0.8603, 0.4751]], "relaxed_in": "r²SCAN+rVV10", "starting_structure": "a guess, made by putting other elements into another crystal's structure, and relaxing or resizing it with learned potentials"}, "values": {"conductivity_W_per_m_K": 0.43, "conductivity_by_axis_W_per_m_K": {"a": 0.45, "b": 0.4, "c": 0.46}, "isotopically_pure_conductivity_W_per_m_K": 0.44, "conductivity_in_100_nm_grains_W_per_m_K": 0.37, "conductivity_by_axis_within_one_100_nm_grain_W_per_m_K": {"a": 0.38, "b": 0.33, "c": 0.38}, "frequency_below_which_heat_is_carried_in_100_nm_grains_cm-1": {"50%": 22, "90%": 59}, "percent_of_heat_by_the_lowest_three_branches_in_100_nm_grains": 57, "lattice_thermal_diffusivity_mm2_per_s": 0.37, "isochoric_heat_capacity_MJ_per_m3_K": 1.19, "heat_carriers": {"median_free_path_nm": 15, "median_speed_km_per_s": 1.3, "median_lifetime_ps": 8.8, "percent_of_heat_capacity_that_carries_half_the_heat": 0.54}, "frequency_below_which_heat_is_carried_cm-1": {"50%": 18, "90%": 55}, "percent_of_heat_by_frequency_cm-1": {"0 to 10": 10, "10 to 20": 45, "20 to 30": 12, "30 to 40": 10, "40 to 50": 10, "50 to 60": 5, "60 to 70": 3, "over 70": 5}, "percent_of_heat_by_branch": {"1": 30, "2": 25, "3": 11, "4": 2, "5": 3, "6": 4, "7 to 42": 25}, "modes_that_carry_the_most_heat": [{"branch": 2, "at": "q = (0, 0, 1/7)", "equivalent_wavevectors": 2, "frequency_cm-1": 11, "speed_km_per_s": 1.9, "lifetime_ps": 42, "percent_of_heat": 3.1}, {"branch": 2, "at": "q = (1/7, 0, 0)", "equivalent_wavevectors": 2, "frequency_cm-1": 10, "speed_km_per_s": 1.8, "lifetime_ps": 43, "percent_of_heat": 2.9}, {"branch": 3, "at": "q = (0, 0, 1/7)", "equivalent_wavevectors": 2, "frequency_cm-1": 15, "speed_km_per_s": 2.7, "lifetime_ps": 20, "percent_of_heat": 2.8}, {"branch": 1, "at": "q = (0, 0, 1/7)", "equivalent_wavevectors": 2, "frequency_cm-1": 6, "speed_km_per_s": 1.1, "lifetime_ps": 110, "percent_of_heat": 2.7}, {"branch": 1, "at": "q = (1/7, 0, 0)", "equivalent_wavevectors": 2, "frequency_cm-1": 6, "speed_km_per_s": 1.2, "lifetime_ps": 99, "percent_of_heat": 2.7}, {"branch": 1, "at": "q = (0, 1/5, 1/7)", "equivalent_wavevectors": 4, "frequency_cm-1": 10, "speed_km_per_s": 1.3, "lifetime_ps": 43, "percent_of_heat": 2.4}, {"branch": 2, "at": "q = (0, 1/5, 0)", "equivalent_wavevectors": 2, "frequency_cm-1": 10, "speed_km_per_s": 1.7, "lifetime_ps": 41, "percent_of_heat": 2.4}, {"branch": 1, "at": "q = (0, 1/5, 0)", "equivalent_wavevectors": 2, "frequency_cm-1": 9, "speed_km_per_s": 1.7, "lifetime_ps": 43, "percent_of_heat": 2.4}], "heat_capacity_weighted_anharmonic_linewidth_percent_of_frequency": 6.1, "that_linewidth_without_four_phonon_scattering_percent": 3.1, "cubic_forces_at_classical_thermal_displacements_percent_of_harmonic": 29, "four_phonon_percent_of_heat_carrying_phonons_scattering": 34, "tunnelling_percent_of_conductivity": 26}, "ground_state": {"method": "r²SCAN+rVV10", "program": "dft", "energy_above_hull_meV_per_atom": 0, "magnetic_order": "none"}, "notes_on_the_results": {"notes": ["The conductivity would be 54% higher without four-phonon scattering, and unchanged in the relaxation-time approximation.", "Our own correction for the longest sound waves, which phono3py's mesh samples poorly, gives 12% of the conductivity.", "The grains' walls are taken to scatter every phonon. The conductivity in grains includes 0.11 W/(m K) of tunnelling, which was calculated again with the walls' scattering added to the modes' widths. The values by axis within one grain include tunnelling.", "Tunnelling isn't calculated again for the mean values without four-phonon scattering and with one isotope of each element, but is held at 0.11 W/(m K).", "By the fitted force constants, the lowest optical mode at Γ is 22 cm⁻¹, with 50% of its kinetic energy on Te (20% on Te1 and 16% on Te2), 33% on In (16% on In4) and 17% on Au; and the lowest mode of the waves that double the cell, at q = (0, 0, 1/2), is 18 cm⁻¹, moving the atoms mostly along a, with 43% of its kinetic energy on Te (25% on Te3), 36% on Au and 21% on In. Under 40 cm⁻¹ the fit can be off by tens of cm⁻¹, and can hide a weak instability. A mode can be low because its atoms are heavy, so these shares needn't show which atom is held most loosely.", "At 600 K its phonons are strongly damped. Heat then also shifts their frequencies, which is left out, and can change the value by a third or more.", "A separate calculation of its harmonic spectrum, by frozen waves, found no imaginary mode at its own wavevectors."]}, "run_times": {"this_property": ["Drawing of randomly displaced supercells: 1 s on 4 vCPUs (AMD EPYC).", "r²SCAN+rVV10 single point, 146 runs: from 17 s (42 atoms, 18 k-points) to 3.5 min (70 atoms, 18 k-points) on 16 vCPUs, summing to 3.3 h.", "r²SCAN DFPT permittivity and Born charges with their ground state (14 atoms, 72 k-points, further k-points of its own for the field's response): 7.0 min on 16 vCPUs (Intel Xeon).", "phono3py and FourPhonon, phonon Boltzmann transport with three-phonon scattering and randomly sampled four-phonon processes, after a fit of force constants to given forces (14 atoms, 490 three-phonon q-points): 9.8 min on 16 vCPUs (Intel Xeon).", "Together these used 58 vCPU-hours."]}}